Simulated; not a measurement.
{"formula": "CrV3S8", "space_group": "P-6m2", "property": "magnetic moments under pressure", "method": {"name": "r²SCAN+rVV10, from cells of slightly less and more volume with the shape and atoms relaxed, at 0 K", "program": "dft", "known_error": "In our tests of r²SCAN on three strongly magnetic metals, the net moment's fall with pressure was within 12% of the measured one in two of them, but three times too small in YFe₂, and in 29 crystals whose d ln m/d ln V was 1 or more, another meta-GGA found no magnetic order in half, and typically differed by a factor of two in the rest."}, "notes": ["Its molecules, chains or layers are only weakly bound to one another, so the modulus, and any slope per GPa, is rough.", "The remaining notes are on the crystal's structure and ground state.", "r²SCAN+rVV10 can give a metal moments that are too large, or that the real one lacks, and can choose the wrong order."], "caution": "The crystal's structure or ground state is in some doubt; see the notes after the results.", "values": {"log_moment_slope_with_log_volume": 0.72, "hydrostatic_bulk_modulus_GPa": 33.1}, "structure": {"cell": {"a": 3.141, "c": 24.207}, "sites": [["Cr", "1a", 0, 0, 0], ["V", "1d", "1/3", "2/3", 0.5], ["V", "2g", 0, 0, 0.2484], ["S", "2g", 0, 0, 0.4385], ["S", "2h", "1/3", "2/3", 0.059], ["S", "2i", "2/3", "1/3", 0.187], ["S", "2i", "2/3", "1/3", 0.3099]], "relaxed_in": "r²SCAN+rVV10", "starting_structure": "a calculated one, made by putting other elements into a structure from the Materials Project or the Crystallography Open Database and relaxing it with the learned potential PET-OMat"}, "ground_state": {"method": "r²SCAN+rVV10", "program": "dft", "energy_above_hull_meV_per_atom": 76, "magnetic_order": "ferromagnetic", "kind_of_order_is_decided_in_this_method": false}, "notes_on_the_results": {"notes": ["With 2% less and more volume (steps of 0.02 in ln V), and the shape and atoms relaxed, in the same magnetic order, the pressure changes by +0.74 and −0.58 GPa, which is a bulk modulus of 33.1 GPa. Each 1% of volume changes a by 0.09% and c by 0.82%.", "The integral of the spin density's size, which is 0.33 μB per atom, changes by −1.59% when squeezed and by +1.31% when stretched, so d ln m/d ln V is 0.72. The net moment changes by −0.035 and +0.029 μB per formula unit.", "The remaining notes are on the crystal's structure and ground state.", "The magnetic order is undecided, since the lowest states are too close to rank with confidence.", "The ground state's bands, in r²SCAN+rVV10, touch or overlap only slightly, and that functional can close a real gap."]}, "run_times": {"this_property": ["r²SCAN+rVV10 relaxation in a fixed cell, 5 runs (12 atoms, 512 k-points, spin-polarised): from 26 s (1 step) to 51 s (4 steps) on 16 vCPUs (AMD EPYC), summing to 3.1 min."]}}